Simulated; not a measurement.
{"formula": "HfNbCu2Sn4", "space_group": "P4mm", "property": "optical response and colour of a metal", "method": {"name": "r²SCAN", "program": "dft", "known_error": "In our tests on 21 metals, its reflectance near 633 nm missed the measured one by 4 percentage points in the median, but by 19 to 28 in copper, TiN and AuAl₂, and in an earlier test by 38 in VN."}, "notes": ["The spectrum is that of independent particles, without local fields or spin–orbit coupling. The free electrons' damping isn't calculated, but taken as 0.1 eV. The transitions between bands are smeared by 0.1 eV, and their lifetimes, which would smooth peaks and dips, are left out.", "A reflectance is a flat surface's at normal incidence, and the colour is that of its mirror reflection in daylight. They and ε are means over polarisations. The film is free-standing and has that mean ε, and the sunlight is AM1.5G. The sphere is far smaller than the wavelength, and a value for a range is a mean over photon energy.", "r²SCAN puts the filled d bands of Cu too high, so any transitions from them begin too low, in a true metal by some tenths of an eV.", "The lowest plasmon is taken as the first energy at which ε₁ rises through zero with an ε₂ under 2, or under 5 if that zero is sharp. The strongest peak of energy loss can lie far higher. Over 8 eV ε₁ often grazes zero, so the plasmon can be many eV wide, and another zero could have counted. Its energy hasn't been tested against measurement.", "The remaining notes are on the crystal's structure and ground state.", "r²SCAN puts grey tin, the reference for Sn, about 0.1 eV per atom too far below white tin, the metal (against the real difference in Mehl et al., arXiv:2010.07168). So a metal's formation energy can be about 0.1 eV too high for each Sn atom, as our fit to measured intermetallics also finds, with a wide scatter. That changes its energy above the hull only where elemental Sn is a competing phase."], "structure": {"cell": {"a": 4.086, "c": 9.198}, "sites": [["Hf", "1a", 0, 0, 0], ["Nb", "1b", 0.5, 0.5, 0.4878], ["Cu", "2c", 0.5, 0, 0.745], ["Sn", "1a", 0, 0, 0.5689], ["Sn", "1b", 0.5, 0.5, 0.9211], ["Sn", "2c", 0.5, 0, 0.2502]], "relaxed_in": "r²SCAN", "starting_structure": "a calculated one from the Open Quantum Materials Database"}, "values": {"unscreened_plasma_energy_of_free_electrons_eV": 2.64, "least_unscreened_plasma_energy_over_polarisations_eV": 1.9, "polarisation_of_plasmon_and_onset": "across c", "lowest_plasmon_eV": 15.92, "interband_onset_eV": null, "reflectance_percent": {"450 nm": 53, "550 nm": 57, "633 nm": 56, "650 nm": 57}, "permittivity_at_633_nm": {"ε1": 5.8, "ε2": 28}, "interband_ε2": {"0.5 eV": 41, "0.75 eV": 37, "1 eV": 31, "1.25 eV": 31, "1.5 eV": 35, "2 eV": 28, "3 eV": 19, "5 eV": 13}, "colour_CIELAB": {"L*": 80, "a*": -1, "b*": 3, "C*": 3}, "sunlight_absorbed_by_an_opaque_piece_percent": 43, "daylight_through_a_10_nm_film_percent": 17, "width_of_hyperbolic_range_eV": 0.0, "absorption_of_a_small_sphere_in_water_um2_per_um3": {"400 to 700 nm": 11, "700 to 1350 nm": 3.2}, "mean_interband_ε2_from_800_to_2500_nm": 35}, "ground_state": {"method": "r²SCAN", "program": "dft", "energy_above_hull_meV_per_atom": 56, "magnetic_order": "none"}, "notes_on_the_results": {"notes": ["The free electrons' plasma energy is 2.64 eV (2.9 across c and 1.9 along c). The plasmon is given for light polarised across c, where the crystal conducts best. That polarisation's ε₁ first rises through zero at 0.37 eV, but with an ε₂ of 47 that is too damped to count as a plasmon. The lowest zero that is sharp, or has little loss, is the plasmon at 15.92 eV.", "Up to 8 eV, the mean ε₂ of the transitions between bands has local peaks of 51 at 0.6 eV and 37 at 1.6 eV. For light polarised across c, the ε₂ of the transitions between bands is already over 1 at 0.3 eV, the lowest energy that is looked at, so no onset is given. A clear window, in which it stays under 1 just above the plasmon, is looked for only where the plasmon lies under 5 eV.", "At 633 nm, depending on the polarisation, it reflects 55% across c and 58% along c, a contrast of 2 points by the unrounded values.", "The absorption of a small sphere of it in water has no strong, clear peak between 0.5 and 5 eV, but rises to 41 μm² per μm³ by 5 eV. The sphere's plasmon needs ε₁ near −3.5 and a small ε₂.", "From 3.04 eV to 3.30 eV, ε₁ is negative for one polarisation and positive for another, and that is the widest of several such stretches. But to count as hyperbolic it has to be larger in size than ε₂ in both, and no such range is 0.05 eV wide. Within that stretch it comes nearest at 3.20 eV, where ε is 1.9 + 21i across c and −0.90 + 18i along c."]}, "run_times": {"this_property": ["r²SCAN single point with independent-particle optics (8 atoms, 384 k-points, 192-point k-mesh for the optics, 122 bands, k·p interpolation between the k-points): 72 s on 4 vCPUs (AMD EPYC)."]}}